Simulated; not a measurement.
{"title": "Br• taking H from (*C)₃CH, on diamond(111), with one H on each top C atom", "sort": "abstraction by a radical", "process": "chemical etching, by neutral molecules or atoms in a vacuum, with no ions, light or solvent", "equation": "(*C)₃CH + Br(g) → (*C)₃C• + HBr(g)", "notation": "A star marks an atom that is bound to the rest of the solid, a dot a dangling bond, and (g) one molecule or atom in the gas.", "surface": "diamond(111), with one H on each top C atom.", "molecules": ["Br, bromine atom"], "series": [{"series": "A radical takes an atom from the surface (the surface: diamond(111), with one H on each top C atom; the site: 1; the bond: to H; the atom's end groups: H; the atom's bonds to the solid: 3)", "what_changes": "the etchant", "here": "Br"}, {"series": "A radical takes an atom from the surface (the etchant: Br; the atom's end groups: H; the atom's bonds to the solid: 3; the kind of bond: an end group's)", "what_changes": "the surface and its site", "here": "diamond(111), with one H on each top C atom; site 1; (*C)₃CH; bond to H"}], "method": {"slab": "The slab was cut from the bulk crystal, with 3 bilayers and an H-capped back. The lowest bilayer and its H are held. For this record DFT relaxed all but the 48 held atoms of the slab's 128 (C₉₆H₃₂), in a periodic cell of 10.06 by 10.06 Å at 120° (0.88 nm²) that is 22.5 Å high.", "dft": "Plane-wave PAW DFT, with a cutoff of 510 eV (around which the plane waves fade out), a 2×2 mesh of k-points shifted from Γ by 0.5 and 0.5 of a step, Gaussian smearing of 0.01 eV and a dipole correction. Each gas is one molecule in a box, at the same cutoff. Structures were converged on r²SCAN+rVV10's own forces, to 0.03 eV/Å unless a doubt says otherwise, by our optimiser, in which a learned potential only chooses the next point. Each energy is then a single point with a search for lower electronic states, magnetic ones included. The values in HSE06-D3(BJ), rev-vdW-DF2 and RPBE are such single points on r²SCAN+rVV10's structures, and not those methods' own minima or saddles. RPBE has no dispersion term, so can put a state that dispersion binds, as it does a large adsorbed molecule, far too high.", "search": "Paths were searched with the potential PET-MAD (PET-MAD-S 1.6, learned from r²SCAN without spin), with D3(BJ) added. From 1 choice of reacting atoms it relaxed 80 poses with the bonds half made, tried to climb from 5 of them to saddles, and drove the bonds from 10 other starts, and found 10 paths, repeats included. One of the lowest paths was then tried in DFT. A lower path, or another reaction altogether, may exist. Any barrier between the gas and the path's start wasn't searched for in DFT. Beside those counts, a second search from 26 new starts, with another learned potential, offered DFT no further path. The lowest product was also sought by a second search, from new starts.", "clusters": "A value “on a cluster” is the slab's in HSE06-D3(BJ), plus the named method's less HSE06-D3(BJ)'s on C4H10Br, which is cut from each structure around the reacting atoms, with H on its 9 cut bonds. A gas is its own cluster. Those runs are the DFT code's, all-electron and scalar-relativistic, with the functionals in x2c-TZVPPall with added diffuse functions, and with no counterpoise correction. CCSD(T) is on restricted Hartree–Fock orbitals, with a frozen core and frozen natural orbitals, in x2c-TZVPPall, and MP2 adds the step to x2c-QZVPPall with diffuse functions, without extrapolating. Whatever the cluster leaves out, such as most of a molecule's binding by dispersion, stays the hybrid's. As a test of the cut, the change from r²SCAN+rVV10 to HSE06-D3(BJ) in the reaction energy differs by 0.00 eV between cluster and slab, or 1% of that value.", "zero_point_terms": "They are harmonic, from the vibrations of 6 atoms at and around the reacting bonds, with all the others held.", "warnings": "The optimiser's points go through the program's interface for dynamics, which can warn of a trajectory's energy whenever the search jumps to an unrelated structure. A real change of electronic state at a given structure shows against its single point, and is then listed as a doubt."}, "known_errors": ["For five abstractions of H from silanes and germane by H or Br atoms in the gas, whose measured activation energies are 0.03 to 0.22 eV, r²SCAN+rVV10 and HSE06-D3(BJ) gave no barrier, and CCSD(T) on r²SCAN+rVV10's paths was 67% too low, so all missed our mark.", "In a random 44 steps with a whole barrier, a harder search from another seed moved that by a mean 0.04 eV (3%), and lowered no highest saddle by over 0.05 eV, but in two it found only a barrier 0.3 or 0.5 eV (5 or 48%) higher. Of eight with a partial or stray path, it lowered one by 1.05 eV (75% of those barriers' mean). Of 11 with no barrier, it gave a saddle in one. ", "Energies are electronic ones, extrapolated to no smearing, with no zero-point, thermal or entropy terms and no spin–orbit coupling. They hold for this slab and coverage, and the slab's size wasn't varied for this case."], "doubts": ["Semilocal DFT spreads an unpaired electron too widely, which usually lowers a radical's barriers, and can remove them.", "Spin–orbit coupling is left out. It lowers a free halogen atom more than a bound one, so energies from the gas are too low, slightly for Cl and most for I.", "Some of these results are doubtful; see the notes after them."], "reacting_bonds": {"mechanism_searched": "The radical takes H from C, and leaves with it.", "site_and_mechanism": "directly", "bonds_to_form": ["Br129–H113"], "bonds_to_break": ["C81–H113"]}, "outcome": "No saddle was found. The atoms were dragged into the product's bonding, and fell out of it when they were let go. So as far as it was followed, the step needs only the rise to the products apart. The rest of the way to the gas wasn't calculated.", "values": [{"quantity": "rise with no saddle", "definition": "The energy of the products apart less that of the path's start. r²SCAN+rVV10 found no saddle on the way. The other methods didn't test for one.", "eV": {"r²SCAN+rVV10": 1.41, "CCSD(T) on a cluster": null, "HSE06-D3(BJ)": 1.16, "rev-vdW-DF2": 1.51, "RPBE": 1.14, "ωB97M-V on a cluster": null}, "agreement": "The slab's 3 methods with dispersion span 0.35 eV, or 25% of r²SCAN+rVV10's value.", "zero_point_term_to_add_eV": {"r²SCAN+rVV10": -0.18}}, {"quantity": "adsorption energy", "definition": "The energy of the path's start less that of the reactants apart. It's negative where the gas binds, before it reacts. Only places near the reacting sites were searched.", "eV": {"r²SCAN+rVV10": -1.04, "CCSD(T) on a cluster": null, "HSE06-D3(BJ)": -0.66, "rev-vdW-DF2": -1.07, "RPBE": -0.8, "ωB97M-V on a cluster": null}, "agreement": "The slab's 3 methods with dispersion agree on the sign, and span 0.41 eV, or 39% of r²SCAN+rVV10's value. RPBE, without dispersion, has the same sign as r²SCAN+rVV10.", "zero_point_term_to_add_eV": {"r²SCAN+rVV10": 0.0}}, {"quantity": "reaction energy", "definition": "The energy of the products apart less that of the reactants apart. It's negative where the step releases energy. The surface after was relaxed from this path's end, and may not be in its lowest form.", "eV": {"r²SCAN+rVV10": 0.37, "CCSD(T) on a cluster": 0.66, "HSE06-D3(BJ)": 0.51, "rev-vdW-DF2": 0.44, "RPBE": 0.34, "ωB97M-V on a cluster": 0.7}, "agreement": "The slab's 3 methods with dispersion agree on the sign, and span 0.14 eV, or 38% of r²SCAN+rVV10's value. RPBE, without dispersion, has the same sign as r²SCAN+rVV10.", "zero_point_term_to_add_eV": {"r²SCAN+rVV10": -0.18}}], "notes": ["A separate search over sites and conformers found no product of this equation alone that lies more than 0.05 eV below this path's.", "CCSD(T) on a cluster gave no energy for the path's start. A closed shell or a doublet on the cluster can't stand for the slab's spin.", "HSE06-D3(BJ)'s values, and those on a cluster that build on them, are less sure, since the program warned of the path's start (gap may close, unstable filling).", "ωB97M-V on a cluster gave no energy for the path's start. A closed shell or a doublet on the cluster can't stand for the slab's spin."], "states": {"about": "All of these are r²SCAN+rVV10's, unless a key names another method. An atom's number is its place in the cell, and a bonded neighbour is any atom within about 1.3 times the sum of the covalent radii, which at a saddle can be a mere contact. Energies count from the surface before the step, with any arriving gas far away. Stiff vibrations are the harmonic ones above 1300 cm⁻¹, of the atoms around the reacting bonds alone. Atoms' moments are Hirshfeld's. A slab's gap and edges are those of the whole thin slab at its k-points, surface states and underside included, so they aren't the material's own. Those points omit Γ, so they can overstate even the slab's gap, and serve only to compare states. Where a molecule has no bound empty level, its LUMO is a state of its box. The dipole is the whole cell's, and is positive where its positive end is on top.", "in_order": [{"state": "the surface before the step", "is": "a minimum", "lengths_Å": {"C81–H113": 1.1}, "stiff_vibrations_per_cm": [1313, 1316, 2923], "bonded_neighbours_Å": {"C81": "H113 1.10, C80 1.53, C65 1.53, C77 1.53", "H113": "C81 1.10"}, "bader_charges_e": {"C81": 0.02, "H113": -0.04}, "gap_eV": {"r²SCAN+rVV10": 3.38, "HSE06-D3(BJ)": 3.79}, "band_edges_from_the_vacuum_eV": {"r²SCAN+rVV10": {"highest_filled": -3.97, "lowest_empty": -0.59}, "HSE06-D3(BJ)": {"highest_filled": -4.4, "lowest_empty": -0.61}}, "dipole_e_Å": -0.02}, {"state": "the arriving gas", "is": "an atom of Br", "bonded_neighbours_Å": {"Br129": "none"}, "bader_charges_e": {"Br129": 0.0}, "moments_muB": {"molecule": 1.0, "Br129": 1.0}}, {"state": "the path's start", "is": "a minimum", "energy_eV": -1.04, "lengths_Å": {"Br129–H113": 2.47, "C81–H113": 1.1}, "stiff_vibrations_per_cm": [1303, 1327, 2901], "bonded_neighbours_Å": {"C81": "H113 1.10, C77 1.53, C80 1.53, C65 1.53", "H113": "C81 1.10", "Br129": "none"}, "bader_charges_e": {"C81": 0.0, "H113": 0.05, "Br129": -0.53}, "moments_muB": {"cell": 0.88, "Br129": 0.37}, "gap_eV": {"r²SCAN+rVV10": 0.01, "HSE06-D3(BJ)": 0.02}, "dipole_e_Å": -1.18}, {"state": "the path's end", "is": "no minimum, but the point to which the atoms were dragged", "energy_eV": 0.12, "lengths_Å": {"Br129–H113": 1.43, "C81–H113": 2.89}}, {"state": "the surface after the step", "is": "a minimum", "bonded_neighbours_Å": {"C81": "C80 1.50, C65 1.50, C77 1.50"}, "bader_charges_e": {"C81": -0.09}, "moments_muB": {"cell": 1.0, "C81": 0.59}, "gap_eV": {"r²SCAN+rVV10": 2.28, "HSE06-D3(BJ)": 3.02}, "band_edges_from_the_vacuum_eV": {"r²SCAN+rVV10": {"highest_filled": -4.09, "lowest_empty": -1.81}, "HSE06-D3(BJ)": {"highest_filled": -4.5, "lowest_empty": -1.48}}, "dipole_e_Å": -0.09}, {"state": "the leaving gas", "is": "a molecule of HBr", "lengths_Å": {"Br129–H113": 1.42}, "stiff_vibrations_per_cm": [2638], "bonded_neighbours_Å": {"H113": "Br129 1.42", "Br129": "H113 1.42"}, "bader_charges_e": {"H113": 0.13, "Br129": -0.13}, "homo_lumo_gap_eV": {"r²SCAN+rVV10": 6.8, "HSE06-D3(BJ)": 7.31}}]}, "structures": {"about": "Positions in Å of the reacting groups and the atoms that hold them, with the vacuum along +z. The minima and saddles are r²SCAN+rVV10's. The slab is periodic in its plane, so two bonded atoms may be printed a cell apart.", "the path's start": "C65 2.51 5.81 11.21; C77 0.00 5.81 11.21; C80 1.26 3.63 11.21; C81 1.25 5.08 11.70; H113 1.25 5.09 12.80; Br129 0.91 6.12 15.03", "the surface after the step": "C65 2.51 5.81 11.23; C77 0.00 5.81 11.23; C80 1.26 3.63 11.23; C81 1.26 5.08 11.61"}, "notes_on_the_results": {"doubts": ["In the path's start the gas has no covalent bond to the surface, but has taken 0.5 of an electron from it by Bader's charges, and the gap is only 0.01 eV. Semilocal DFT favours such a transfer, so that state is probably too low."]}, "run_times": ["search for the step's paths with the learned potential PET-MAD and D3(BJ) (129 atoms): 501 s on 16 vCPUs (AMD EPYC).", "starts for a second search with the learned potential PET-MAD and D3(BJ) (129 atoms): 117 s on 8 vCPUs (Intel Xeon).", "searches for saddles and their ends with a learned potential, and not DFT (129 atoms): 23 s on one shared H100.", "r²SCAN+rVV10 relaxation, with the learned potential PET-MAD choosing the steps, 6 runs (127 to 129 atoms): 39 to 2,576 s each on 16 vCPUs (AMD EPYC, Intel Xeon).", "r²SCAN+rVV10 single point, with a search for lower electronic states, 8 runs (127 to 129 atoms): 58 to 287 s each on 16 vCPUs (AMD EPYC, AMD EPYC 9755, Intel Xeon, Intel Xeon 6975P-C).", "r²SCAN+rVV10 relaxation of a molecule in the DFT code, with the learned potential PET-MAD choosing the steps, 2 runs (1 to 2 atoms): 17 to 67 s each on 8 vCPUs (AMD EPYC).", "r²SCAN+rVV10 single point of a molecule in the DFT code, with a search for lower electronic states, 2 runs (1 to 2 atoms): 21 to 63 s each on 8 vCPUs (AMD EPYC).", "r²SCAN+rVV10 search for saddles and their ends in the DFT code, with the learned potential PET-MAD choosing the steps (129 atoms): 2,143 s on 16 vCPUs (Intel Xeon).", "search for the lowest product with the learned potential PET-MAD and D3(BJ) (129 atoms): 157 s on 16 vCPUs (AMD EPYC).", "first guesses at the step's saddles with the learned potential PET-MAD and D3(BJ) (129 atoms): 183 s on 16 vCPUs (AMD EPYC).", "relaxations with a learned potential, and not DFT (127 atoms): 9 s on one shared H100.", "checks of the proposed structures with the learned potential PET-MAD and D3(BJ) (129 atoms): 29 s on 8 vCPUs (AMD EPYC).", "rev-vdW-DF2 single point of a molecule in the DFT code, with a search for lower electronic states, 2 runs (1 to 2 atoms): 16 to 55 s each on 8 vCPUs (AMD EPYC).", "RPBE single point of a molecule in the DFT code, with a search for lower electronic states, 2 runs (1 to 2 atoms): 6 to 26 s each on 8 vCPUs (AMD EPYC).", "HSE06-D3(BJ) single point of a molecule in the DFT code, with a search for lower electronic states, 2 runs (1 to 2 atoms): 13 to 24 s each on 8 vCPUs (AMD EPYC).", "rev-vdW-DF2 single point, with a search for lower electronic states (128 atoms): 95 s on 16 vCPUs (Intel Xeon).", "RPBE single point, with a search for lower electronic states (128 atoms): 40 s on 16 vCPUs (Intel Xeon).", "HSE06-D3(BJ) single point, with a search for lower electronic states (128 atoms): 717 s on 16 vCPUs (Intel Xeon).", "rev-vdW-DF2 single points on 2 structures in the DFT code, with a search for lower electronic states (129 atoms): 192 s on 16 vCPUs (Intel Xeon).", "RPBE single points on 2 structures in the DFT code, with a search for lower electronic states (129 atoms): 196 s on 16 vCPUs (Intel Xeon).", "HSE06-D3(BJ) single points on 2 structures in the DFT code, with a search for lower electronic states (129 atoms): 2,644 s on 16 vCPUs (Intel Xeon).", "r²SCAN+rVV10 force constants by finite differences in the DFT code, 3 runs (127 to 129 atoms): 392 to 547 s each on 16 vCPUs (AMD EPYC, Intel Xeon).", "r²SCAN+rVV10 force constants by finite differences in the DFT code, 2 runs (1 to 2 atoms): 29 to 67 s each on 8 vCPUs (AMD EPYC).", "single points of a molecule or a capped cluster in HSE06-D3(BJ), ωB97M-V, r²SCAN+rVV10, in a triple-zeta basis, in the DFT code, 4 runs (1 to 14 atoms): 3 to 9 s each on 8 vCPUs (AMD EPYC).", "CCSD(T) of a molecule or a capped cluster in a triple-zeta basis, with MP2 in a quadruple-zeta one, in the DFT code, 4 runs (1 to 14 atoms): 3 to 84 s each on 8 vCPUs (AMD EPYC)."]}